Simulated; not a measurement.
{"formula": "C15H23NO5", "space_group": "P1", "property": "band gap under pressure", "method": {"name": "r²SCAN+rVV10, from cells of slightly less and more volume with the shape and atoms relaxed, at 0 K", "program": "dft", "known_error": "In our tests of r²SCAN on nine mostly stiff crystals without moments, the gap's dE/d ln V was on average 1.0 eV from the measured one and its dE/dP 7 meV per GPa, though a soft crystal's error per GPa can be many times that."}, "notes": ["Its molecules, chains or layers are only weakly bound to one another, so the modulus, and any slope per GPa, is rough.", "The remaining notes are on the crystal's structure and ground state.", "In a crystal of molecules, the gap in r²SCAN+rVV10 was typically 35 to 45% narrower than by G₀W₀ in our tests."], "caution": "Some of these results are doubtful; see the notes after them.", "structure": {"cell": {"a": 6.082, "b": 7.807, "c": 8.508, "alpha": 70.68, "beta": 71.23, "gamma": 82.26}, "sites": [["C", "1a", 0, 0, 0], ["C", "1a", 0.0043, 0.8145, 0.1417], ["C", "1a", 0.0114, 0.3991, 0.4455], ["C", "1a", 0.0626, 0.139, 0.0687], ["C", "1a", 0.1446, 0.9147, 0.4073], ["C", "1a", 0.1829, 0.0043, 0.8274], ["C", "1a", 0.2361, 0.4471, 0.3839], ["C", "1a", 0.3956, 0.4136, 0.2321], ["C", "1a", 0.4517, 0.4865, 0.7378], ["C", "1a", 0.608, 0.4855, 0.1463], ["C", "1a", 0.7162, 0.9672, 0.5248], ["C", "1a", 0.7582, 0.0453, 0.9761], ["C", "1a", 0.8493, 0.4518, 0.591], ["C", "1a", 0.9139, 0.9597, 0.365], ["C", "1a", 0.9287, 0.6638, 0.0974], ["H", "1a", 0.0427, 0.2769, 0.9855], ["H", "1a", 0.1292, 0.7888, 0.5153], ["H", "1a", 0.143, 0.9112, 0.7697], ["H", "1a", 0.1845, 0.7793, 0.1439], ["H", "1a", 0.1814, 0.0245, 0.447], ["H", "1a", 0.1907, 0.1416, 0.7357], ["H", "1a", 0.2452, 0.1164, 0.0683], ["H", "1a", 0.2906, 0.9002, 0.297], ["H", "1a", 0.2933, 0.5207, 0.4513], ["H", "1a", 0.285, 0.4657, 0.7267], ["H", "1a", 0.355, 0.9656, 0.845], ["H", "1a", 0.3376, 0.3304, 0.1741], ["H", "1a", 0.4682, 0.4057, 0.8653], ["H", "1a", 0.4675, 0.629, 0.7214], ["H", "1a", 0.5524, 0.9911, 0.4931], ["H", "1a", 0.6256, 0.6466, 0.2949], ["H", "1a", 0.628, 0.0449, 0.0995], ["H", "1a", 0.7154, 0.4569, 0.0281], ["H", "1a", 0.7127, 0.8395, 0.6289], ["H", "1a", 0.7105, 0.9482, 0.9257], ["H", "1a", 0.7397, 0.078, 0.5685], ["H", "1a", 0.7559, 0.1803, 0.8828], ["H", "1a", 0.9433, 0.331, 0.3795], ["O", "1a", 0.0545, 0.6059, 0.9811], ["O", "1a", 0.6268, 0.4309, 0.6019], ["O", "1a", 0.8571, 0.8225, 0.3073], ["O", "1a", 0.8988, 0.5086, 0.6925], ["O", "1a", 0.9137, 0.1317, 0.2382], ["N", "1a", 0.7067, 0.6049, 0.1891]], "relaxed_in": "r²SCAN+rVV10", "starting_structure": "a measured one from the Crystallography Open Database"}, "values": {"gap_slope_with_pressure_meV_per_GPa": -77.9, "gap_slope_with_log_volume_eV": 0.98, "least_direct_gap_slope_with_log_volume_eV": 0.94, "hydrostatic_bulk_modulus_GPa": 12.6}, "ground_state": {"method": "r²SCAN+rVV10", "program": "dft", "energy_above_hull_meV_per_atom": 168, "band_gap_eV": 2.48, "magnetic_order": "none"}, "notes_on_the_results": {"notes": ["With 2% less and more volume (steps of 0.02 in ln V), and the shape and atoms relaxed, the pressure changes by +0.28 and −0.23 GPa, which is a bulk modulus of 12.6 GPa. Each 1% of volume changes a by 0.33%, b by 0.24% and c by 0.41%, and the angles too.", "The r²SCAN+rVV10 gap changes by −20 meV when squeezed and by +19 meV when stretched, so dE/d ln V is 0.98 eV and dE/dP is −77.9 meV per GPa.", "The least direct gap changes by −20 meV when squeezed and by +18 meV when stretched, so its dE/d ln V is 0.94 eV and its dE/dP is −74.8 meV per GPa.", "A slope of under 1 eV in the volume is within the method's error, so even its sign is unsure.", "The remaining notes are on the crystal's structure and ground state.", "Its volume ends 6% smaller than in the measured structure from which it began. The calculation leaves out thermal and zero-point expansion."]}, "run_times": {"this_property": ["r²SCAN+rVV10 relaxation in a fixed cell, 11 runs (44 atoms, 112 k-points): from 33 s (1 step) to 3.2 min (11 steps) on 16 vCPUs, summing to 18 min.", "r²SCAN+rVV10 single point with band energies, 3 runs (44 atoms, 36 k-points, bands at 76 k-points): 12 to 28 s each on 16 vCPUs, summing to 68 s.", "Together these used 5.2 vCPU-hours."]}}